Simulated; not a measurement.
{"formula": "Ba2AcPaN4", "space_group": "P2/m", "property": "band gap", "method": {"name": "HSE06, without phonons or spin–orbit coupling, but for the values that name the coupling", "program": "dft", "known_error": "In our three tests on gaps that end in an empty f level, HSE06 without spin–orbit coupling lay 0 to 1.1 eV above the measured optical gap."}, "notes": ["The change that spin–orbit coupling makes to the gap is from HSE06 made self-consistent with it.", "Coordinates of k are in the reciprocal axes of the conventional cell.", "The remaining notes are on the crystal's structure and ground state.", "Few compounds of Pa have been made, so a missing competing phase is likelier than usual.", "DFT can miss strong correlation in the 5f bands of protactinium, so the real states at the Fermi level may be quite different."], "caution": "Some of these results are doubtful; see the notes after them.", "values": {"band_gap_eV": 0.46, "gap_type": "indirect", "valence_top_at": "Γ", "conduction_bottom_at": "zone-boundary point k = (0.5, 0.5, −0.5)", "least_direct_gap_eV": 0.68, "least_direct_gap_at": "Γ", "band_gap_with_spin_orbit_eV": 0.27, "least_direct_gap_with_spin_orbit_eV": 0.45}, "structure": {"cell": {"a": 6.609, "b": 3.792, "c": 6.828, "beta": 110.24}, "sites": [["Ba", "1a", 0, 0, 0], ["Ba", "1e", 0.5, 0.5, 0], ["Ac", "1f", 0, 0.5, 0.5], ["Pa", "1g", 0.5, 0, 0.5], ["N", "2m", 0.2832, 0, 0.6882], ["N", "2n", 0.2837, 0.5, 0.2994]], "relaxed_in": "r²SCAN", "starting_structure": "a calculated one from the Alexandria database"}, "ground_state": {"method": "r²SCAN", "program": "dft", "energy_above_hull_meV_per_atom": 28, "band_gap_eV": 0.0, "band_gap_with_spin_orbit_eV": 0.0, "magnetic_order": "none"}, "notes_on_the_results": {"notes": ["In so narrow a gap the coupling may have inverted the bands, which this calculation doesn't check.", "The remaining notes are on the crystal's structure and ground state.", "The ground state's bands, in r²SCAN, touch or overlap only slightly, and that functional can close a real gap."]}, "run_times": {"this_property": ["HSE06 single point with band energies, 4 runs (8 atoms): from 2.1 min (96 k-points, bands at 1 k-point) to 9.3 min (96 k-points, bands at 5 k-points) on 16 vCPUs (Intel Xeon), summing to 20 min.", "HSE06 single point, 2 runs (8 atoms): 92 s (96 k-points) and 96 s (80 k-points) on 16 vCPUs (Intel Xeon).", "HSE06+SOC single point with band energies, 2 runs (8 atoms, 80 k-points): 95 min (bands at 5 k-points) and 1.8 h (bands at 1 k-point) on 32 vCPUs (Intel Xeon).", "Together these used 114 vCPU-hours."]}}